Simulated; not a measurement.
{"formula": "CdF2", "space_group": "Fm-3m", "property": "the optical frequencies, with the atoms that move in each", "method": {"name": "lattice dynamics at Γ, starting from the crystal as relaxed in revPBE+D3", "program": "our DFT code", "run_in": "revPBE+D3", "as_run": ["Our DFT code calculated the vibrations at Γ by perturbation theory in revPBE+D3, for the relaxed crystal."], "in_general": "The harmonic frequencies at the zone centre of the primitive cell are calculated in the ground state's own method and magnetic order, for a metal or an insulator. They leave out the longitudinal shift, anharmonicity and the rest of the zone, so they can't show that a crystal is stable. Against 15 or more crystals' measurements, r²SCAN's and HSE06's highest frequency was typically 2 or 3% off, more if soft. Our DFT code gives the force constants, or VASP the forces on displaced atoms, from which our own scripts take them. The scripts impose the crystal's symmetry and the acoustic sum rule, and find the modes."}, "notes": ["Our DFT code calculated the vibrations at Γ by perturbation theory in revPBE+D3, for the relaxed crystal."], "values": {"lowest_optical_vibration_at_Γ_in_cm⁻¹": 199, "highest_vibration_at_Γ_without_the_longitudinal_shift_in_cm⁻¹": 292}, "structure": {"cell": {"a": 5.476}, "sites": [["Cd", "4a", 0, 0, 0], ["F", "8c", 0.25, 0.25, 0.25]], "relaxed_in": "revPBE+D3", "starting_structure": "a measured one from the Crystallography Open Database"}, "notes_on_the_results": {"notes": ["Optical vibrations at Γ in cm⁻¹, each with the element that has the largest share of its kinetic energy: 199 (×3, 75% F), 292 (×3, 100% F). In a polar crystal these are the transverse frequencies.", "Each element's frequency in cm⁻¹, if one of its atoms moved in every primitive cell, all in step, with the other atoms held, as a root mean square over sites and directions: Cd 100 and F 240. That leaves out the forces between an atom and its own copies, the nearest 3.9 Å away, so an atom that moved alone could be far faster. The root mean square of all the frequencies at Γ, with the three acoustic ones as zero, is 204 cm⁻¹."]}, "run_times": {"this_calculation": ["Our DFT code, revPBE+D3 DFPT Γ-point phonons with their ground state (3 atoms, 6×6×6 k-mesh): 11 s on 4 vCPUs (Intel Xeon)."]}}